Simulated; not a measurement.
{"series": "HfCpCl2* (Cp is cyclopentadienyl, C5H5), on the clean faces of conductors", "what_changes": "the face", "about": "These values are gathered from the members' own records, and the series may have further members that aren't given here. A pair of members is compared in the methods that have both. The methods disagree on it if two put it in opposite orders, each by more than any stated margin, and it's otherwise too close to tell if one is within that margin. Signs are counted likewise. A percentage is null where the mean size is within the margin. Agreement between methods doesn't show that they're right.", "quantities": [{"quantity": "the energy of Hf(solid) + 5 CH4(g) + 2 HCl(g) → HfCpCl2* + 8.5 H2(g), in eV", "methods_and_checks": ["Plane-wave PAW DFT. rev-vdW-DF2 made the structures and vibrations, from starts that learned potentials proposed, and r²SCAN+rVV10, optB88-vdW and RPBE are single points on those structures. optB88-vdW is close kin to rev-vdW-DF2, so their agreement shows little, and RPBE has no dispersion, so it binds large fragments too weakly. A star marks what is adsorbed. Each fragment is alone in its cell on a clean face, where a film that grows is crowded and rough. Energies are electronic, with no zero-point energy unless they say so. Against 9 binding energies of H, O and small molecules on Ru, Rh and Ir, derived from measurements, the mean absolute error was 0.33 eV (29% of the mean size) in rev-vdW-DF2, 0.49 (43%) in r²SCAN+rVV10, 0.33 (29%) in optB88-vdW and 0.29 (25%) in RPBE. In rev-vdW-DF2, all of them were too strong. RPBE's error is mostly that of NH₃ and two alkanes, which it binds too weakly or not at all. In rev-vdW-DF2, 7 differences between them of over 0.2 eV (0.61 on average) were 25% off, and 100% had the right sign. So rev-vdW-DF2 missed our pass mark (0.2 eV and 25%, with differences under 50% off and 85% right in sign). Trends between faces are barely tested. No measured case had a halogen, a precursor or a large ligand, or was on Mo or a compound. In all 26 whole reactions that were checked against tabulated enthalpies (of metal halides, carbonyls and RuO₄), all four methods put the way from the gaseous precursor to the film too far uphill, by a mean 1.6 to 1.9 eV a molecule (47% to 57% of the mean size). Their spread doesn't show this error, and how it's shared among the steps is unknown."], "members": [{"member": "HfN(100)", "rev-vdW-DF2": -0.57, "r²SCAN+rVV10": -0.53, "optB88-vdW": -0.91, "RPBE": 1.72}, {"member": "HfSi(210)", "rev-vdW-DF2": -0.5, "r²SCAN+rVV10": -0.21, "optB88-vdW": -0.7, "RPBE": 1.63}], "agreement": {"margin": 0.05, "all methods but RPBE": {"on_each_member's_sign": {"agree": 2, "disagree": 0}, "on_each_pair's_order": {"agree": 1, "disagree": 0}}, "all methods": {"on_each_member's_sign": {"agree": 0, "disagree": 2}, "on_each_pair's_order": {"agree": 0, "disagree": 1}}, "r²SCAN+rVV10 against rev-vdW-DF2": {"on_each_member's_sign": {"agree": 2, "disagree": 0}, "on_each_pair's_order": {"agree": 1, "disagree": 0}, "mean_difference": 0.165, "mean_absolute_difference_as_percent_of_the_mean_size": 30.8, "mean_absolute_difference_in_changes_between_members_as_percent_of_their_mean_size": 357.1}, "optB88-vdW against rev-vdW-DF2": {"on_each_member's_sign": {"agree": 2, "disagree": 0}, "on_each_pair's_order": {"agree": 1, "disagree": 0}, "mean_difference": -0.27, "mean_absolute_difference_as_percent_of_the_mean_size": 50.5, "mean_absolute_difference_in_changes_between_members_as_percent_of_their_mean_size": 200.0}, "RPBE against rev-vdW-DF2": {"on_each_member's_sign": {"agree": 0, "disagree": 2}, "on_each_pair's_order": {"agree": 0, "disagree": 1}, "mean_difference": 2.21, "mean_absolute_difference_as_percent_of_the_mean_size": 413.1, "mean_absolute_difference_in_changes_between_members_as_percent_of_their_mean_size": 228.6}}}]}